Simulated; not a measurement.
{"formula": "Cu2Ga3", "space_group": "C2/c", "property": "relaxed structure and formation energy", "method": {"name": "r²SCAN", "program": "dft", "known_error": "On alloys and other crystals with few anions or none in our tests, it missed measured formation enthalpies by 0.05 eV per atom and volumes by 1.5% on average. Its competing phases and elements may have used any of our builds. Put on one zero, their energies agreed within 0.13 meV per atom in nine of ten, but about one magnetic run in fifty ended in another state."}, "notes": ["A learned potential took the relaxation's first steps, and DFT finished it. No distortion of lower symmetry was looked for, except any that an order of spins or orbitals brings, so the crystal may be unstable against one.", "The hull is built from a list of measured and predicted phases of these elements, in the same method. Most of those were relaxed by a learned potential and then loosely by DFT, which in a few left the potential's cell as it was.", "In our tests the cohesive energies of 22 transition metals missed by 0.4 eV per atom on average, and a compound carries its elements' errors in proportion.", "The states at the Fermi level are averaged over about 0.1 eV.", "A label such as Ga1 counts that element's sites, in the structure's order.", "The formation energy is relative to fcc Cu and α-Ga."], "structure": {"cell": {"a": 12.064, "b": 4.277, "c": 6.934, "beta": 123.43}, "sites": [["Cu", "8f", 0.0791, 0.1824, 0.1729], ["Ga", "4e", 0, 0.692, 0.25], ["Ga", "8f", 0.1776, 0.3091, 0.6049]], "relaxed_in": "r²SCAN", "before_relaxation": {"source": "a calculated one from the Alexandria database", "space_group": "C2/c", "cell": {"a": 12.355, "b": 4.337, "c": 7.05, "beta": 123.82}, "sites": [["Cu", "8f", 0.0791, 0.1806, 0.1737], ["Ga", "4e", 0, 0.6915, 0.25], ["Ga", "8f", 0.1781, 0.3077, 0.6054]]}}, "values": {"formation_energy_eV_per_atom": -0.048, "energy_above_hull_meV_per_atom": 58, "cohesive_energy_eV_per_atom": 3.31, "band_gap_eV": 0.0, "states_at_fermi_level_per_eV_per_atom": 0.3, "unenhanced_sommerfeld_coefficient_mJ_per_K2_per_mol_of_atoms": 0.71, "density_g_per_cm3": 7.48, "volume_Å3_per_atom": 14.93, "magnetic_order": "none", "dimensions_of_bonding": 3, "is_polar": false, "nearest_neighbours_Å": {"Cu–Ga": 2.45}, "neighbours": {"Cu": "8 Ga at 2.45 to 2.65 Å and 2 Cu at 2.61 and 2.65 Å", "Ga1": "6 Cu (2 at 2.48, 2 at 2.55 and 2 at 2.59 Å) and 4 Ga (2 at 2.74 and 2 at 2.82 Å)", "Ga2": "5 Cu at 2.45 to 2.65 Å and 5 Ga at 2.74 to 2.87 Å"}, "lowest_mixture_of_other_formulas": [{"formula": "CuGa2", "space_group": "Fm-3m", "share_of_atoms": 0.6, "formation_energy_eV_per_atom": -0.099, "structure_is_by_analogy": true}, {"formula": "CuGa", "space_group": "C2/m", "share_of_atoms": 0.4, "formation_energy_eV_per_atom": -0.116, "structure_is_from": "our own calculations"}], "energy_above_that_mixture_meV_per_atom": 58}, "notes_on_the_results": {"notes": ["The CuGa₂ in the mixture lies 21 meV per atom below a measured form, which is in space group P4/mmm (COD 1524302).", "Another structure of this formula, one built by analogy with a form of Cu₂Al₃, in space group P-3m1, lies 6 meV per atom above the crystal.", "The relaxed crystal is itself among the listed phases, one from Alexandria.", "No lower state came from starting with parallel spins."]}, "run_times": {"relaxation_and_ground_state": ["The learned potential PET-MAD, first guess at the structure, which DFT may not use (10 atoms): 12 s on 4 vCPUs (AMD EPYC).", "r²SCAN single point, 2 runs (10 atoms): 8 s (72 k-points, spin-polarised) and 12 s (240 k-points, light settings) on 4 vCPUs (AMD EPYC).", "r²SCAN single point, 3 runs (10 atoms): from 8 s (240 k-points, spin-polarised, light settings) to 11 s (576 k-points) on 16 vCPUs (AMD EPYC), summing to 29 s.", "r²SCAN relaxation, 2 runs (10 atoms): 13 s (270 k-points, 7 steps) and 19 s (576 k-points, 5 steps) on 16 vCPUs (AMD EPYC).", "r²SCAN single point with band energies (10 atoms, 288 k-points, bands at 396 k-points): 18 s on 16 vCPUs (AMD EPYC).", "Together these used 23 vCPU-minutes."]}}